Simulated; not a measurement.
{"formula": "Yb2Cu2O5", "space_group": "Pna2_1", "property": "a calculation that gave no result", "of": {"calculation": "small strains"}, "method": {"name": "small strains, for the crystal as relaxed in r²SCAN", "program": "The DFT code for the ground state"}, "notes": ["The remaining notes are on the crystal's structure and ground state.", "r²SCAN binds trivalent Yb too weakly, by about 0.6 eV for each Yb atom beyond its usual error, and divalent YbCl₂ by 0.4, in our tests against measurement. It also puts Yb's filled 4f levels too high, which narrows the gap of a compound of divalent Yb or closes it. r²SCAN binds monovalent Cu in oxides too weakly against divalent Cu and the metal, by about 0.1 eV for each Cu atom in our test against measurement. So it makes Cu₂O unstable against CuO and Cu, though the real one is stable.", "Beside the open 4f shell of trivalent Ce, Eu or Yb, the gap in r²SCAN usually opens at the 4f levels, and was 4 to 8 times too narrow in our tests on five oxides.", "r²SCAN can choose the wrong magnetic order, or give one to a crystal that really has none."], "caution": "The crystal's structure or ground state is in some doubt; see the notes after the results.", "structure": {"cell": {"a": 10.724, "b": 3.441, "c": 12.279}, "sites": [["Yb", "4a", 0.0424, 0.2187, 0], ["Yb", "4a", 0.2078, 0.219, 0.3304], ["Cu", "4a", 0.011, 0.3429, 0.717], ["Cu", "4a", 0.2385, 0.1521, 0.6139], ["O", "4a", 0.073, 0.28, 0.5662], ["O", "4a", 0.0768, 0.726, 0.3558], ["O", "4a", 0.1247, 0.3326, 0.1653], ["O", "4a", 0.1734, 0.7203, 0.9751], ["O", "4a", 0.1764, 0.2148, 0.7651]], "relaxed_in": "r²SCAN", "starting_structure": "a measured one from the Crystallography Open Database"}, "ground_state": {"method": "r²SCAN", "program": "dft", "energy_above_hull_meV_per_atom": 29, "magnetic_order": "ferrimagnetic"}, "notes_on_the_results": {"notes": ["A strained cell's electrons did not reach self-consistency.", "The remaining notes are on the crystal's structure and ground state.", "The ground state's band edges weren't searched for again with spin–orbit coupling, so its gap with that may be too wide."]}, "run_times": {"this_calculation": ["r²SCAN relaxation in a fixed cell for the elastic constants, with its SCF unconverged, 10 runs (36 atoms, 280 k-points, spin-polarised): 64 min to 2.4 h each on 16 vCPUs (Intel Xeon), summing to 16 h.", "r²SCAN relaxation in a fixed cell for the elastic constants (36 atoms, 280 k-points, spin-polarised, 5 steps): 2.7 h on 16 vCPUs (Intel Xeon).", "Together these used 292 vCPU-hours."]}}